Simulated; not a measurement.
{"formula": "Na2Ti3O7", "space_group": "P2_1/m", "property": "effective masses", "method": {"name": "r²SCAN without spin–orbit coupling or phonons, as the bare bands' conductivity masses, averaged over each edge's carriers at 300 K", "program": "The DFT code and BoltzTraP2 26.3.1"}, "notes": ["A carrier's mass is the harmonic mean over directions.", "The distance to the next band is the least at one k-point, among the states within 0.1 eV of the edge.", "Values are capped at 50 mₑ. A heavier mass is only rough, and the interpolation's noise can make it far too light.", "Coordinates of k are in the reciprocal axes of the conventional cell.", "The remaining notes are on the crystal's structure and ground state.", "In a wide-gap oxide of Ti, V, Nb, Ta, Mo or W, the gap in r²SCAN is typically 0 to 15% below the measured edge of absorption, by our tests."], "caution": "Some of these results are doubtful; see the notes after them.", "values": {"electron_mass_mₑ": 3.8, "electron_masses_by_direction_mₑ": {"along b": 1.3, "along c": 35, "normal to the bc plane": "over 50"}, "electron_density_of_states_mass_mₑ": 7.9, "effective_density_of_conduction_states_at_300_K_per_cm3": 5.5e+20, "conduction_bottom_at": "zone-boundary point k = (0, 0, 0.5)", "distance_to_the_next_conduction_band_eV": 0.01, "hole_mass_mₑ": 7.0, "hole_masses_by_direction_mₑ": {"along b": 5.0, "at 5° from c": 6.8, "at 5° from the normal to the bc plane": 13}, "hole_density_of_states_mass_mₑ": 13, "effective_density_of_valence_states_at_300_K_per_cm3": 1.1e+21, "valence_top_at": "Γ", "distance_to_the_next_valence_band_eV": 0.0}, "structure": {"cell": {"a": 8.553, "b": 3.785, "c": 9.135, "beta": 101.77}, "sites": [["Na", "2e", -0.001, 0.25, 0.1583], ["Na", "2e", 0.1818, 0.25, 0.5872], ["Ti", "2e", 0.5309, 0.25, 0.28], ["Ti", "2e", 0.6474, 0.25, 0.9851], ["Ti", "2e", 0.7496, 0.25, 0.676], ["O", "2e", 0.3034, 0.25, 0.3169], ["O", "2e", 0.415, 0.25, 0.0436], ["O", "2e", 0.5152, 0.25, 0.7534], ["O", "2e", 0.6497, 0.25, 0.4625], ["O", "2e", 0.7188, 0.25, 0.1878], ["O", "2e", 0.8255, 0.25, 0.909], ["O", "2e", 0.9446, 0.25, 0.6536]], "relaxed_in": "r²SCAN", "starting_structure": "a measured one from the Crystallography Open Database"}, "ground_state": {"method": "r²SCAN", "program": "dft", "energy_above_hull_meV_per_atom": 8, "magnetic_order": "none"}, "notes_on_the_results": {"notes": ["Electrons, whose edge lies at the zone-boundary point k = (0, 0, 0.5): 1.31 mₑ along b, 35.4 along c and 1800 normal to the bc plane, with a harmonic mean of 3.78. Their density-of-states mass, with all bands and valleys, is 7.88 mₑ. At the edge's own wavevector, the next band lies 0.09 eV higher. Among the states within 0.1 eV of the edge, that vertical distance falls to about 0.01 eV.", "HSE06 puts the valence top near k = (0.49, 0.41, −0.51), so the holes' masses may differ from these."], "on_the_method": {"known_error": "We have no test on bands as narrow as its electrons' and holes', whose masses depend strongly on the functional, and whose real carriers often hop as small polarons."}}, "run_times": {"this_property": ["r²SCAN single point with band energies, 5 runs (24 atoms, 36 k-points): from 10 s (bands at 56 k-points) to 23 s (bands at 320 k-points) on 16 vCPUs (AMD EPYC), summing to 90 s.", "r²SCAN single point with band energies (24 atoms, 36 k-points, bands at 1 k-point): 12 s on 4 vCPUs (AMD EPYC).", "BoltzTraP2, band interpolation and Boltzmann transport (24 atoms, 11 bands, 453 irreducible k-points): 6 s on 4 vCPUs (Intel Xeon).", "Together these used 25 vCPU-minutes."]}}